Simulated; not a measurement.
{"material": "amorphous SiO₂/largely crystalline HfO₂ with an oxide layer of 75% Ra and 25% Ta", "family": "dipole layers between amorphous silica and largely crystalline hafnia", "design": {"dopant": "Ra", "codopant": "Ta", "share": 25}, "added_cations_1e14_per_cm2": {"Ra": 5.44, "Ta": 1.81}, "method": "Learned potentials made this structure. NEP89 quenched the two films, and PET-MAD relaxed them, and then, with every mass set to 25 u, melted the middle of the stack at 5000 K, held it at 3200 K for 4.5 ps, cooled it to 1400 K in 9 ps and then to 100 K, and relaxed it. r²SCAN at 500 eV (PAW, Γ point, dipole correction) then relaxed it for up to 12 steps, towards 0.12 eV/Å. Atoms tagged 0 stayed where the potentials put them, and those tagged 2 moved as one body. The undoped stacks' and crystalline oxides' values were calculated beforehand in the DFT code, with the same PAW files. A threshold shift is the vacuum step of a blank, which is the same stack with a layer of HfO₂, less this stack's.", "check_against_measurements": "This method missed its check: for six elements, differences between mean shifts were 0.32 V off, where 0.25 was allowed and predicting no change gives 0.44. That supports a large change's direction, and not its size. The other quantities are unchecked. No measured shift was compared for Ra.", "limits": "There is no silicon channel, gate metal or fixed charge, and the layer was put at the interface by hand. The potentials have no explicit long-range electrostatics. PET-MAD's energies favour large dipoles more than r²SCAN's do, so it probably exaggerates differences between layers. The slab's free faces can set its gap. The melt's height is fixed by an assumed volume for each oxide, which the added thickness mostly repeats.", "note": "This is one small glass. Its step scatters from glass to glass by 0.6 to 1.2 V, depending on the layer, so only the mean of many is a prediction. A state's shares are as the DFT code divides it among the atoms, and another division would give other shares.", "zero_of_the_shifts": "The blank only adds HfO₂ to HfO₂, which should shift nothing, yet its vacuum step lies 0.26 ± 0.05 V from that of the stack with no layer, for an unknown cause. So the zero of these shifts is unsure by about that much, and those from the blank were mostly more negative than the measured ones.", "threshold_shift_of_all_cells_V": {"mean": -0.951, "standard_error": 0.089, "cells": 128, "mean_from_the_stack_with_no_layer": -0.686}, "r2SCAN": {"vacuum_step_hafnia_less_silica_eV": -0.929, "slab_gap_eV": 4.29, "highest_filled_state_shares": {"O": 0.92, "Si": 0.0, "Hf": 0.04, "Ta": 0.0, "Ra": 0.04}, "lowest_empty_state_shares": {"O": 0.39, "Si": 0.0, "Hf": 0.58, "Ta": 0.02, "Ra": 0.0}, "threshold_shift_V": -0.488, "largest_force_left_eV_per_angstrom": 0.437, "dopants": {"Ra": {"effective_coordination_number": 6.52, "oxygen_bond_angstrom": 2.83, "share_of_its_oxygens_on_Si": 0.48, "share_of_its_oxygens_on_Hf": 0.52}, "Ta": {"effective_coordination_number": 5.36, "oxygen_bond_angstrom": 1.967, "share_of_its_oxygens_on_Si": 0.67, "share_of_its_oxygens_on_Hf": 0.17}}, "Si_O_Si_bridges": 42, "oxygens_on_one_Si": 12, "O_O_bonds": 0}, "structure_from_the_learned_potentials": {"cell_angstrom": [10.5, 10.5, 30.0], "elements": "O O O O O O Si O O O O O Si Si O O Si O O Si O O Si Si O O O Si O Si Si O O O O O Si O O O Si O O Si Si Si O Si Si Si Si Si O O Si Si O O O O O Si O O Si O O O O O O O Hf O Hf Hf O Hf Hf Hf O Hf O O O O O O O Hf Hf O Hf Hf O O O O Hf O O O Hf O O O O Hf O O O O O Hf O O O Hf Hf Hf O Hf O O O Hf Hf O O O O O O O O O O Hf Hf O O O Hf O Ta Ra O O O Ra Ra O O O O Ra O Ta Ra O O O Ra", "tags": "1101110100001111010000111111010101100110101000101111100111111001100000012111212122221221212121112122112121121112211121111222212211221222212111221111111111111111111", "positions_angstrom": [[9.194, 1.527, 11.73], [3.892, 0.292, 10.754], [5.738, 10.232, 6.261], [0.533, 7.42, 12.082], [4.048, 8.886, 16.008], [5.118, 2.131, 9.518], [6.43, 6.566, 7.49], [10.406, 1.575, 14.054], [1.25, 0.537, 7.375], [0.655, 1.933, 5.254], [3.642, 8.702, 6.7], [6.142, 5.999, 9.011], [3.877, 10.388, 16.537], [4.872, 6.401, 9.952], [10.055, 1.334, 9.064], [2.253, 3.211, 14.081], [0.728, 7.141, 7.891], [2.309, 1.925, 9.363], [9.621, 7.134, 5.344], [8.644, 1.46, 8.229], [10.139, 5.967, 7.648], [3.02, 0.403, 5.582], [5.0, 3.917, 11.584], [8.442, 0.081, 11.632], [5.431, 4.797, 12.893], [7.133, 0.496, 10.702], [7.965, 6.237, 13.177], [1.478, 6.362, 12.877], [0.461, 9.756, 5.149], [2.228, 3.507, 12.497], [0.999, 1.764, 8.411], [4.469, 4.898, 10.413], [2.16, 6.698, 7.238], [0.702, 7.596, 9.497], [3.682, 3.046, 11.923], [4.944, 6.432, 6.775], [1.363, 0.512, 5.758], [7.688, 2.46, 9.097], [5.531, 7.124, 13.892], [7.773, 0.113, 8.003], [3.784, 1.218, 9.451], [8.379, 9.39, 5.832], [5.24, 0.396, 17.293], [7.14, 9.61, 6.889], [4.124, 10.233, 6.639], [3.674, 7.267, 7.41], [4.928, 7.192, 11.376], [10.28, 2.947, 6.239], [0.44, 8.495, 10.836], [6.489, 5.757, 13.673], [2.973, 10.13, 11.881], [6.601, 1.963, 10.179], [0.919, 2.793, 11.857], [0.056, 8.493, 7.295], [9.87, 8.713, 5.842], [4.337, 7.607, 12.837], [7.906, 10.23, 13.103], [1.742, 9.425, 11.089], [6.362, 3.012, 11.427], [7.012, 4.87, 14.945], [9.274, 3.744, 13.241], [9.252, 5.818, 6.292], [8.962, 2.128, 6.777], [2.92, 6.97, 13.39], [10.087, 2.445, 12.698], [9.746, 4.379, 5.648], [3.961, 7.389, 9.006], [6.796, 8.162, 7.553], [7.65, 5.815, 6.697], [4.055, 0.388, 8.132], [0.745, 3.134, 7.554], [9.543, 9.4, 11.06], [5.24, 6.69, 23.321], [1.831, 5.319, 17.292], [5.27, 0.775, 19.306], [10.385, 2.728, 17.223], [5.239, 2.806, 24.794], [7.2, 8.264, 20.713], [3.489, 4.102, 24.424], [2.0, 0.499, 19.4], [1.74, 2.806, 24.797], [6.99, 9.353, 24.422], [10.49, 0.323, 23.036], [6.989, 2.852, 22.84], [7.012, 1.898, 19.062], [5.242, 8.058, 24.792], [5.239, 10.498, 24.846], [1.635, 4.103, 20.875], [3.487, 2.851, 22.839], [1.669, 5.452, 19.272], [3.489, 9.352, 24.422], [6.681, 9.873, 19.583], [6.987, 4.102, 24.424], [10.413, 2.866, 20.67], [3.503, 1.944, 19.108], [1.81, 1.62, 21.14], [3.489, 0.324, 23.032], [8.749, 4.085, 20.499], [8.737, 6.688, 23.322], [10.493, 8.102, 22.836], [3.886, 9.992, 20.067], [5.232, 1.763, 21.162], [10.49, 9.35, 24.423], [9.044, 9.318, 20.153], [3.49, 5.574, 23.035], [0.188, 6.89, 19.025], [5.587, 4.314, 20.596], [1.739, 6.688, 23.32], [8.769, 1.62, 21.2], [2.616, 10.329, 17.598], [5.58, 5.532, 17.55], [8.74, 8.057, 24.793], [8.739, 10.499, 24.851], [7.143, 2.979, 20.784], [3.369, 7.091, 19.085], [5.182, 7.298, 21.123], [10.49, 2.85, 22.842], [8.498, 0.264, 18.708], [10.437, 7.971, 20.687], [3.501, 3.164, 20.741], [8.48, 9.468, 17.285], [5.24, 1.439, 23.321], [3.49, 8.101, 22.837], [1.739, 5.248, 24.847], [5.239, 5.248, 24.849], [5.088, 5.884, 19.384], [1.739, 1.438, 23.324], [8.741, 2.807, 24.797], [6.8, 7.123, 19.182], [0.2, 3.902, 18.823], [8.736, 5.248, 24.85], [6.988, 5.574, 23.034], [1.743, 6.866, 21.189], [6.993, 8.103, 22.836], [1.739, 8.056, 24.791], [6.992, 0.326, 23.034], [1.74, 10.497, 24.849], [3.299, 8.222, 20.743], [10.488, 4.102, 24.426], [1.49, 2.107, 16.39], [0.06, 1.297, 19.034], [8.712, 6.965, 21.218], [8.741, 1.439, 23.325], [10.487, 5.574, 23.036], [1.805, 1.183, 14.664], [3.735, 3.938, 16.394], [8.795, 1.601, 17.059], [9.473, 4.028, 15.934], [1.468, 9.275, 20.249], [6.324, 7.983, 16.602], [7.346, 2.063, 14.854], [3.981, 9.171, 12.74], [1.958, 5.064, 12.075], [2.375, 0.712, 12.89], [8.974, 6.707, 15.764], [9.453, 9.069, 14.652], [3.515, 4.541, 19.251], [9.18, 5.322, 14.528], [1.713, 7.793, 16.652], [0.502, 5.985, 14.132], [3.658, 1.012, 15.368], [1.267, 9.987, 15.109], [8.541, 5.528, 18.161]]}, "structure_after_r2SCAN": {"cell_angstrom": [10.5, 10.5, 30.0], "elements": "O O O O O O Si O O O O O Si Si O O Si O O Si O O Si Si O O O Si O Si Si O O O O O Si O O O Si O O Si Si Si O Si Si Si Si Si O O Si Si O O O O O Si O O Si O O O O O O O Hf O Hf Hf O Hf Hf Hf O Hf O O O O O O O Hf Hf O Hf Hf O O O O Hf O O O Hf O O O O Hf O O O O O Hf O O O Hf Hf Hf O Hf O O O Hf Hf O O O O O O O O O O Hf Hf O O O Hf O Ta Ra O O O Ra Ra O O O O Ra O Ta Ra O O O Ra", "tags": "1101110100001111010000111111010101100110101000101111100111111001100000012111212122221221212121112122112121121112211121111222212211221222212111221111111111111111111", "positions_angstrom": [[9.206, 1.499, 11.699], [3.809, 0.248, 10.778], [5.738, 10.232, 6.261], [0.51, 7.24, 12.021], [3.768, 8.471, 16.248], [5.1, 2.078, 9.543], [6.43, 6.566, 7.49], [10.317, 1.375, 14.073], [1.25, 0.537, 7.375], [0.655, 1.933, 5.254], [3.642, 8.702, 6.7], [6.142, 5.999, 9.011], [3.558, 9.946, 16.82], [4.853, 6.359, 9.956], [10.055, 1.326, 9.049], [2.296, 2.968, 14.251], [0.728, 7.141, 7.891], [2.306, 1.914, 9.352], [9.621, 7.134, 5.344], [8.644, 1.46, 8.229], [10.139, 5.967, 7.648], [3.02, 0.403, 5.582], [4.994, 3.887, 11.593], [8.419, 0.084, 11.625], [5.45, 4.808, 12.844], [7.149, 0.481, 10.642], [7.971, 6.208, 13.217], [1.444, 6.222, 12.917], [0.461, 9.756, 5.149], [2.268, 3.311, 12.682], [0.999, 1.764, 8.411], [4.435, 4.846, 10.392], [2.16, 6.698, 7.238], [0.711, 7.585, 9.48], [3.73, 2.974, 12.016], [4.944, 6.432, 6.775], [1.363, 0.512, 5.758], [7.673, 2.463, 9.065], [5.516, 7.052, 13.93], [7.773, 0.113, 8.003], [3.764, 1.179, 9.48], [8.379, 9.39, 5.832], [4.907, -0.083, 17.628], [7.14, 9.61, 6.889], [4.124, 10.233, 6.639], [3.674, 7.267, 7.41], [4.938, 7.128, 11.378], [10.28, 2.947, 6.239], [0.446, 8.415, 10.86], [6.498, 5.701, 13.687], [2.983, 10.04, 11.96], [6.602, 1.959, 10.171], [0.994, 2.586, 11.977], [0.056, 8.493, 7.295], [9.87, 8.713, 5.842], [4.338, 7.52, 12.853], [7.854, 10.221, 13.068], [1.75, 9.304, 11.185], [6.376, 3.028, 11.381], [7.027, 4.789, 14.947], [9.356, 3.67, 13.292], [9.252, 5.818, 6.292], [8.962, 2.128, 6.777], [2.876, 6.926, 13.314], [10.1, 2.333, 12.755], [9.746, 4.379, 5.648], [3.961, 7.389, 9.006], [6.796, 8.162, 7.553], [7.65, 5.815, 6.697], [4.055, 0.388, 8.132], [0.745, 3.134, 7.554], [9.553, 9.329, 11.124], [5.012, 6.453, 23.542], [1.444, 4.657, 17.52], [5.046, 0.467, 19.563], [10.463, 2.855, 17.432], [5.011, 2.569, 25.016], [6.99, 8.021, 20.883], [3.261, 3.865, 24.646], [1.77, 0.201, 19.648], [1.512, 2.569, 25.018], [6.763, 9.116, 24.643], [10.262, 0.086, 23.257], [6.762, 2.615, 23.061], [6.685, 1.729, 19.273], [5.014, 7.821, 25.013], [5.011, 10.261, 25.068], [1.438, 3.859, 21.147], [3.26, 2.614, 23.061], [1.44, 5.153, 19.522], [3.262, 9.115, 24.643], [6.538, 9.763, 20.02], [6.759, 3.865, 24.645], [10.18, 2.614, 20.914], [3.263, 1.656, 19.316], [1.627, 1.375, 21.393], [3.262, 0.087, 23.254], [8.488, 3.842, 20.825], [8.51, 6.451, 23.543], [10.265, 7.866, 23.057], [3.672, 9.698, 20.319], [4.975, 1.528, 21.408], [10.262, 9.113, 24.644], [8.873, 9.011, 20.118], [3.263, 5.338, 23.256], [0.025, 6.644, 19.19], [5.376, 4.106, 20.817], [1.511, 6.451, 23.541], [8.525, 1.347, 21.388], [2.27, 9.922, 17.85], [5.437, 5.144, 17.781], [8.512, 7.82, 25.014], [8.511, 10.262, 25.072], [6.881, 2.762, 21.015], [3.121, 6.8, 19.279], [4.968, 7.023, 21.343], [10.263, 2.613, 23.063], [8.307, 0.299, 18.957], [10.21, 7.719, 20.839], [3.268, 2.884, 20.96], [7.98, 9.879, 17.324], [5.013, 1.202, 23.543], [3.263, 7.864, 23.059], [1.511, 5.011, 25.068], [5.011, 5.011, 25.07], [4.86, 5.636, 19.547], [1.512, 1.201, 23.545], [8.513, 2.57, 25.018], [6.54, 6.962, 19.321], [-0.095, 3.751, 19.231], [8.508, 5.011, 25.072], [6.76, 5.337, 23.256], [1.511, 6.58, 21.412], [6.765, 7.866, 23.058], [1.511, 7.819, 25.012], [6.764, 0.089, 23.255], [1.513, 10.26, 25.071], [3.068, 7.924, 20.949], [10.261, 3.865, 24.647], [1.28, 1.775, 16.522], [-0.062, 1.095, 19.332], [8.496, 6.751, 21.437], [8.514, 1.202, 23.546], [10.259, 5.337, 23.258], [1.644, 0.868, 14.82], [3.644, 3.327, 16.787], [8.717, 1.957, 17.612], [9.457, 3.893, 16.002], [1.262, 9.036, 20.62], [6.233, 7.886, 16.752], [7.682, 1.642, 15.262], [4.059, 9.098, 12.745], [1.946, 4.865, 12.253], [2.381, 0.523, 13.053], [8.998, 6.583, 15.885], [9.463, 8.561, 14.047], [3.292, 4.266, 19.476], [9.094, 5.17, 14.652], [1.403, 7.356, 16.751], [0.44, 5.958, 14.176], [3.419, 0.603, 15.665], [1.047, 9.694, 15.191], [8.24, 5.196, 18.366]]}, "run_times": ["melt and quench of 2 cells with the learned potential PET-MAD, 64 runs (163 atoms): 2,093 to 5,482 s each on 4 vCPUs (AMD EPYC, Intel Xeon).", "r²SCAN relaxation, 128 runs (163 atoms): 359 to 2,235 s each on 16 vCPUs (AMD EPYC, Intel Xeon).", "HSE06 single point, 4 runs (163 atoms): 521 to 1,198 s each on 16 vCPUs (AMD EPYC, Intel Xeon)."]}